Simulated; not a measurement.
{"material": "amorphous GeO₂ on monolayer WS₂", "family": "amorphous insulators on monolayer channels", "design": {"channel": "WS2", "host": "Ge", "guest": null, "share": 0.3, "nitrogen": 0}, "what": "one periodic stack of amorphous GeO₂ and monolayer WS₂, with two interfaces", "formula": "W12Ge42H8O88S24", "method": "A stack is periodic, with one perfect trigonal prismatic sheet of 12 formula units between the two faces of a film of the insulator. The film was melted and quenched alone by the learned potential PET-MAD, with every mass set to 25 u, and four hydrogens on each face, which extra anions balance (two H₂O in an oxide). Restraints kept it within 21 Å, the anions apart, and each hydrogen on an anion near its face. That potential, with D3's dispersion, laid the sheet on the film and set the stack's height. Then r²SCAN+rVV10 relaxed its atoms for up to about eight steps at Γ, and r²SCAN at one other k-point lined up the sheet and the film's middle by the potentials at their atoms. The insulator's edges are medians over 6 cells of the glass alone, which PET-MAD quenched and r²SCAN relaxed. They are from PBE0 with 1/ε∞ of exact exchange, in one snapshot of PET-MAD's zero-point and 300 K vibrations. The sheet is cut from the 2H crystal, as r²SCAN+rVV10 relaxes that. Its edges are the free sheet's in HSE06, each moved as spin–orbit coupling moves r²SCAN's. The code is our DFT code, but for the crystal, the spin–orbit shifts and the glass's ε∞, which are VASP's.", "check_against_measurements": {"summary": "This method failed its check, against 20 barriers for holes by photoemission on MoS₂ and WS₂ of one or more layers. A change of insulator was 1.31 eV off (root mean square), where 0.5 was allowed and predicting no change gives 1.28. The values were 1.0 eV off, and the worst, one each of TiO₂ and ZnO, 2.5 eV. Three changes of channel on silica were 0.95 eV off, against 0.57. Six conduction edges by internal photoemission were from 0.4 eV too low to 1.4 eV too high. These figures are from before hydrogen was tethered to the anions in the melt. The channel's gap, which the barrier for electrons subtracts, is unchecked, as are the density, the permittivity and the bonds.", "properties": {}}, "caveats": ["The barriers rest on the dipoles of the film's faces, which the potential and the assumed amount of hydrogen set, and the standard errors leave that out. The potential feels no long-range field, and nothing keeps a film unpolarised. So a stack's barriers are for the film's middle, between faces whose own can differ by 2 eV. An insulator that is grown on a sheet may meet it quite differently, and its screening of the sheet's gap isn't included.", "A stack has a gap if r²SCAN gives it over 0.3 eV at its one k-point. The others are averaged in, and the mean is unsound if they are the majority.", "By our own rule, a cell is partly crystallised if its cations' strongest Bragg peak is over half a perfect crystal's. Glassy ones have 0.15 to 0.4 of it, and some lie between.", "The hybrid's gaps of these glasses can miss those of real films by about 2 eV either way. Silica's is 9.9 eV against a measured 8.9 (Afanas'ev and Stesmans, 2000).", "The quick quench leaves defects in some films, such as molecules of water, or silicon with under four anions."], "this_stack": {"electron_barrier_ev": 0.34, "hole_barrier_ev": 4.215, "r2scan_gap_at_one_k_point_ev": 2.082}, "mean_of_all_stacks": {"electron_barrier_ev": 0.341, "hole_barrier_ev": 4.214, "percent_with_a_gap": 100.0}, "partly_crystallised": false, "strongest_bragg_peak_of_the_cations": 0.234, "closest_pair_across_without_hydrogen": {"atoms": "S–O", "angstrom": 2.81}, "hydrogens_on_no_anion": 0, "quench_ps": 15.3, "structure_from_learned_potential": {"lattice_angstrom": [[10.97, 0.0, 0.0], [-5.485, 9.5, 0.0], [0.0, 0.0, 29.014]], "sites_fractional": [["W", 0.1641, 0.6498, 0.0521], ["S", 0.83, 0.3167, 0.9975], ["S", 0.8296, 0.3137, 0.1044], ["W", 0.3309, 0.9833, 0.0516], ["S", 0.9981, 0.6505, 0.9989], ["S", 0.9969, 0.6494, 0.1058], ["W", 0.1631, 0.1487, 0.051], ["S", 0.8305, 0.8147, 0.9979], ["S", 0.8298, 0.8163, 0.1055], ["W", 0.3304, 0.4832, 0.0515], ["S", 0.9965, 0.1491, 0.9972], ["S", 0.9968, 0.1498, 0.1048], ["W", 0.4975, 0.8162, 0.0513], ["S", 0.1637, 0.4839, 0.9978], ["S", 0.1629, 0.4817, 0.1053], ["W", 0.4969, 0.3159, 0.0516], ["S", 0.1634, 0.9817, 0.9977], ["S", 0.1643, 0.984, 0.1054], ["W", 0.6632, 0.6492, 0.0518], ["S", 0.3307, 0.3168, 0.9977], ["S", 0.3293, 0.3155, 0.1047], ["W", 0.8299, 0.9822, 0.0512], ["S", 0.4974, 0.649, 0.9975], ["S", 0.4965, 0.6497, 0.1052], ["W", 0.6631, 0.1483, 0.0511], ["S", 0.3298, 0.8158, 0.9979], ["S", 0.3313, 0.8168, 0.1055], ["W", 0.8304, 0.4824, 0.0519], ["S", 0.4971, 0.1501, 0.9975], ["S", 0.498, 0.1503, 0.1053], ["W", 0.9974, 0.8166, 0.052], ["S", 0.6644, 0.4829, 0.9983], ["S", 0.6631, 0.4824, 0.1056], ["W", 0.9966, 0.3155, 0.051], ["S", 0.6637, 0.9824, 0.9972], ["S", 0.6639, 0.9831, 0.1051], ["Ge", 0.4624, 0.803, 0.5068], ["Ge", 0.6893, 0.0605, 0.5676], ["Ge", 0.7818, 0.5673, 0.8742], ["O", 0.726, 0.1355, 0.7171], ["Ge", 0.727, 0.2788, 0.7425], ["O", 0.8091, 0.0213, 0.3864], ["O", 0.8154, 0.9459, 0.692], ["O", 0.2772, 0.5024, 0.6753], ["O", 0.4978, 0.0699, 0.3021], ["O", 0.8514, 0.427, 0.1922], ["O", 0.4845, 0.5561, 0.3842], ["Ge", 0.7034, 0.767, 0.4759], ["Ge", 0.1893, 0.4705, 0.5324], ["Ge", 0.6577, 0.6912, 0.5842], ["O", 0.6995, 0.3863, 0.7049], ["O", 0.8995, 0.3932, 0.7614], ["O", 0.7625, 0.3251, 0.2853], ["O", 0.1256, 0.728, 0.4372], ["O", 0.639, 0.6614, 0.5244], ["O", 0.1798, 0.7202, 0.6057], ["O", 0.7998, 0.8067, 0.7797], ["O", 0.1508, 0.4581, 0.5915], ["O", 0.2634, 0.5323, 0.3305], ["Ge", 0.0372, 0.568, 0.4076], ["Ge", 0.0658, 0.9767, 0.3448], ["O", 0.3354, 0.6849, 0.4124], ["Ge", 0.7405, 0.4043, 0.4598], ["O", 0.6878, 0.5084, 0.2473], ["O", 0.023, 0.7108, 0.764], ["O", 0.8709, 0.5169, 0.9127], ["O", 0.8651, 0.516, 0.4201], ["O", 0.0508, 0.9956, 0.4041], ["O", 0.3707, 0.9958, 0.6153], ["O", 0.5722, 0.7136, 0.845], ["O", 0.8446, 0.1405, 0.5361], ["Ge", 0.9566, 0.1171, 0.8309], ["O", 0.4774, 0.3311, 0.3186], ["O", 0.3748, 0.2553, 0.8901], ["Ge", 0.6577, 0.1461, 0.2726], ["O", 0.2704, 0.5717, 0.2281], ["Ge", 0.4098, 0.6532, 0.3639], ["O", 0.8109, 0.9808, 0.8573], ["Ge", 0.1285, 0.3861, 0.3603], ["Ge", 0.1264, 0.421, 0.8149], ["O", 0.9555, 0.7559, 0.5458], ["O", 0.0056, 0.8011, 0.334], ["Ge", 0.5981, 0.5004, 0.2985], ["Ge", 0.9581, 0.552, 0.7916], ["Ge", 0.9029, 0.9459, 0.7424], ["O", 0.7233, 0.5813, 0.6015], ["Ge", 0.3078, 0.8226, 0.4291], ["O", 0.8025, 0.5131, 0.8195], ["O", 0.2271, 0.8406, 0.6941], ["O", 0.253, 0.8063, 0.293], ["O", 0.731, 0.085, 0.6257], ["O", 0.2504, 0.3157, 0.268], ["Ge", 0.9276, 0.0306, 0.43], ["O", 0.9105, 0.4856, 0.5889], ["O", 0.7611, 0.2561, 0.4628], ["O", 0.593, 0.3918, 0.4301], ["Ge", 0.4639, 0.1482, 0.5829], ["O", 0.749, 0.474, 0.514], ["O", 0.4121, 0.1726, 0.7069], ["O", 0.2914, 0.9757, 0.7802], ["Ge", 0.7528, 0.8084, 0.8378], ["O", 0.9708, 0.2819, 0.3311], ["O", 0.0324, 0.4985, 0.6761], ["Ge", 0.1091, 0.4024, 0.6988], ["O", 0.5927, 0.1401, 0.5506], ["O", 0.8446, 0.7482, 0.8723], ["O", 0.5579, 0.2877, 0.6203], ["Ge", 0.416, 0.1509, 0.7667], ["O", 0.2381, 0.3438, 0.5221], ["O", 0.6214, 0.1269, 0.2133], ["Ge", 0.4001, 0.9086, 0.3287], ["O", 0.069, 0.9012, 0.6301], ["O", 0.4355, 0.4675, 0.1934], ["O", 0.2356, 0.0765, 0.322], ["O", 0.1103, 0.1159, 0.8478], ["O", 0.5031, 0.5836, 0.2829], ["O", 0.7453, 0.6912, 0.4307], ["O", 0.9865, 0.6186, 0.2588], ["O", 0.6062, 0.5021, 0.8887], ["O", 0.5723, 0.8792, 0.5551], ["Ge", 0.9056, 0.2542, 0.4887], ["O", 0.7403, 0.0545, 0.2908], ["Ge", 0.2791, 0.2636, 0.8426], ["O", 0.9968, 0.1976, 0.4535], ["O", 0.3213, 0.637, 0.5179], ["O", 0.9771, 0.2817, 0.8422], ["Ge", 0.8704, 0.0975, 0.3316], ["O", 0.3515, 0.9408, 0.3832], ["Ge", 0.8401, 0.5763, 0.5611], ["O", 0.0967, 0.5614, 0.8259], ["Ge", 0.0691, 0.5431, 0.6177], ["O", 0.0477, 0.5774, 0.3474], ["O", 0.9657, 0.0228, 0.3099], ["O", 0.9412, 0.1018, 0.7711], ["Ge", 0.3597, 0.4852, 0.2444], ["O", 0.4918, 0.8142, 0.3341], ["O", 0.0639, 0.9607, 0.7285], ["O", 0.0049, 0.2319, 0.6764], ["O", 0.4882, 0.6219, 0.6071], ["Ge", 0.5387, 0.3238, 0.6769], ["O", 0.3906, 0.8988, 0.4811], ["O", 0.8599, 0.9266, 0.4794], ["Ge", 0.0751, 0.7075, 0.3085], ["O", 0.3576, 0.1744, 0.5443], ["Ge", 0.8245, 0.4683, 0.2478], ["O", 0.8018, 0.8645, 0.5931], ["O", 0.5709, 0.8041, 0.4621], ["O", 0.0858, 0.438, 0.4124], ["O", 0.2913, 0.3017, 0.6158], ["O", 0.2081, 0.2806, 0.3661], ["O", 0.717, 0.5701, 0.3438], ["Ge", 0.8241, 0.1048, 0.6762], ["O", 0.5896, 0.2017, 0.7833], ["Ge", 0.2338, 0.2214, 0.5616], ["O", 0.1553, 0.4076, 0.7566], ["Ge", 0.9747, 0.8979, 0.5807], ["O", 0.0312, 0.4283, 0.5039], ["O", 0.0669, 0.0696, 0.559], ["Ge", 0.1524, 0.8712, 0.7422], ["O", 0.3717, 0.2657, 0.7941], ["Ge", 0.635, 0.5449, 0.398], ["Ge", 0.3864, 0.4701, 0.6411], ["Ge", 0.2092, 0.8689, 0.6361], ["O", 0.5012, 0.459, 0.6802], ["Ge", 0.2947, 0.2566, 0.3183], ["O", 0.2685, 0.4193, 0.8428], ["H", 0.2491, 0.6105, 0.2548], ["H", 0.5272, 0.0506, 0.2079], ["H", 0.5275, 0.4795, 0.1999], ["H", 0.9497, 0.4856, 0.1847], ["H", 0.5451, 0.6226, 0.8587], ["H", 0.332, 0.2537, 0.9195], ["H", 0.9395, 0.5017, 0.8967], ["H", 0.5406, 0.4004, 0.8896]]}, "structure_after_r2scan": {"lattice_angstrom": [[10.97, 0.0, 0.0], [-5.485, 9.5, 0.0], [0.0, 0.0, 29.014]], "sites_fractional": [["W", 0.1895, 0.5942, 0.0513], ["S", 0.8549, 0.2614, 0.9961], ["S", 0.8544, 0.2604, 0.1044], ["W", 0.3543, 0.9273, 0.0504], ["S", 0.0241, 0.5941, 0.9976], ["S", 0.0216, 0.5944, 0.1046], ["W", 0.1871, 0.0935, 0.0503], ["S", 0.8549, 0.7609, 0.9961], ["S", 0.8539, 0.7604, 0.1043], ["W", 0.3546, 0.4279, 0.0506], ["S", 0.0209, 0.0944, 0.9961], ["S", 0.0208, 0.0939, 0.1044], ["W", 0.5216, 0.7614, 0.0504], ["S", 0.1882, 0.4281, 0.9966], ["S", 0.1881, 0.4264, 0.105], ["W", 0.5211, 0.2606, 0.0501], ["S", 0.1876, 0.927, 0.9962], ["S", 0.1877, 0.9277, 0.1045], ["W", 0.6876, 0.5941, 0.0499], ["S", 0.3538, 0.2608, 0.9965], ["S", 0.3543, 0.2601, 0.1042], ["W", 0.8544, 0.9274, 0.0502], ["S", 0.5205, 0.5945, 0.9962], ["S", 0.5222, 0.5949, 0.1042], ["W", 0.6883, 0.0944, 0.0502], ["S", 0.3542, 0.7604, 0.9965], ["S", 0.3561, 0.762, 0.1049], ["W", 0.8542, 0.4271, 0.0505], ["S", 0.5209, 0.0936, 0.9962], ["S", 0.5214, 0.0944, 0.1043], ["W", 0.0213, 0.761, 0.0505], ["S", 0.6878, 0.4268, 0.9962], ["S", 0.6865, 0.4275, 0.1041], ["W", 0.0212, 0.2609, 0.0504], ["S", 0.688, 0.9275, 0.996], ["S", 0.6884, 0.928, 0.1044], ["Ge", 0.456, 0.8223, 0.5059], ["Ge", 0.6774, 0.0748, 0.567], ["Ge", 0.7819, 0.6005, 0.8751], ["O", 0.7184, 0.1587, 0.7168], ["Ge", 0.7193, 0.303, 0.7417], ["O", 0.8001, 0.017, 0.3965], ["O", 0.8109, 0.9721, 0.6892], ["O", 0.2725, 0.5195, 0.6771], ["O", 0.4777, 0.047, 0.2811], ["O", 0.8409, 0.425, 0.1922], ["O", 0.4744, 0.5594, 0.3829], ["Ge", 0.6985, 0.7789, 0.4777], ["Ge", 0.1864, 0.4918, 0.5334], ["Ge", 0.6474, 0.7047, 0.5844], ["O", 0.6959, 0.4083, 0.7019], ["O", 0.8909, 0.4187, 0.7608], ["O", 0.7508, 0.3169, 0.2837], ["O", 0.1509, 0.776, 0.42], ["O", 0.6272, 0.668, 0.5248], ["O", 0.1746, 0.7458, 0.6041], ["O", 0.7862, 0.8292, 0.7758], ["O", 0.1566, 0.4889, 0.5929], ["O", 0.2409, 0.5316, 0.3338], ["Ge", 0.0431, 0.5953, 0.4103], ["Ge", 0.0549, 0.9782, 0.3512], ["O", 0.3568, 0.7122, 0.4092], ["Ge", 0.7483, 0.4304, 0.4632], ["O", 0.6642, 0.492, 0.2478], ["O", 0.0147, 0.735, 0.765], ["O", 0.8884, 0.5738, 0.9133], ["O", 0.9004, 0.5732, 0.4419], ["O", 0.0481, 0.9999, 0.4108], ["O", 0.3657, 0.0207, 0.6164], ["O", 0.5595, 0.7296, 0.8404], ["O", 0.8295, 0.1473, 0.534], ["Ge", 0.9477, 0.1392, 0.8287], ["O", 0.4665, 0.3293, 0.3242], ["O", 0.3764, 0.279, 0.8838], ["Ge", 0.66, 0.1378, 0.27], ["O", 0.2398, 0.5526, 0.2332], ["Ge", 0.4029, 0.6566, 0.3589], ["O", 0.7964, 0.0035, 0.8526], ["Ge", 0.1216, 0.3921, 0.3695], ["Ge", 0.1174, 0.4438, 0.8154], ["O", 0.9431, 0.7674, 0.5455], ["O", 0.9848, 0.804, 0.3366], ["Ge", 0.5816, 0.4933, 0.2991], ["Ge", 0.9492, 0.5752, 0.7924], ["Ge", 0.8955, 0.9695, 0.74], ["O", 0.7175, 0.6009, 0.6038], ["Ge", 0.3341, 0.8557, 0.421], ["O", 0.7948, 0.5362, 0.8208], ["O", 0.2141, 0.8586, 0.6929], ["O", 0.2259, 0.7969, 0.2989], ["O", 0.7214, 0.1075, 0.6247], ["O", 0.2274, 0.3048, 0.2766], ["Ge", 0.929, 0.0382, 0.4374], ["O", 0.9066, 0.5051, 0.5911], ["O", 0.7674, 0.281, 0.4601], ["O", 0.6089, 0.4149, 0.4286], ["Ge", 0.4574, 0.1681, 0.5816], ["O", 0.728, 0.4727, 0.5195], ["O", 0.4063, 0.1955, 0.7038], ["O", 0.2844, 0.0004, 0.7778], ["Ge", 0.7401, 0.8304, 0.8341], ["O", 0.9549, 0.2855, 0.3462], ["O", 0.0349, 0.5302, 0.6769], ["Ge", 0.1025, 0.4261, 0.6995], ["O", 0.5818, 0.1543, 0.5487], ["O", 0.8387, 0.7793, 0.8683], ["O", 0.5544, 0.3112, 0.6173], ["Ge", 0.4061, 0.1761, 0.7639], ["O", 0.2364, 0.3661, 0.5233], ["O", 0.6862, 0.1173, 0.212], ["Ge", 0.3959, 0.9095, 0.3202], ["O", 0.0602, 0.9226, 0.6277], ["O", 0.3913, 0.4342, 0.1964], ["O", 0.2275, 0.0779, 0.3311], ["O", 0.1013, 0.1383, 0.8462], ["O", 0.4802, 0.5706, 0.2841], ["O", 0.7362, 0.7098, 0.4296], ["O", 0.9625, 0.6186, 0.2619], ["O", 0.6083, 0.5292, 0.8927], ["O", 0.5557, 0.8935, 0.5566], ["Ge", 0.9022, 0.2698, 0.4891], ["O", 0.7171, 0.0537, 0.3077], ["Ge", 0.2702, 0.2857, 0.8399], ["O", 0.9974, 0.2118, 0.4561], ["O", 0.3097, 0.6561, 0.5134], ["O", 0.9662, 0.3028, 0.8406], ["Ge", 0.8594, 0.1021, 0.3429], ["O", 0.4039, 0.9777, 0.376], ["Ge", 0.8295, 0.5891, 0.563], ["O", 0.0896, 0.5856, 0.8258], ["Ge", 0.0686, 0.5695, 0.6182], ["O", 0.0028, 0.5654, 0.3515], ["O", 0.961, 0.0377, 0.3186], ["O", 0.9395, 0.1271, 0.7685], ["Ge", 0.3307, 0.4668, 0.2479], ["O", 0.4744, 0.8017, 0.3219], ["O", 0.055, 0.9812, 0.7258], ["O", 0.9951, 0.2602, 0.6742], ["O", 0.476, 0.6364, 0.6054], ["Ge", 0.535, 0.3462, 0.6741], ["O", 0.3933, 0.9206, 0.4766], ["O", 0.8605, 0.9313, 0.4862], ["Ge", 0.0474, 0.7016, 0.3126], ["O", 0.3474, 0.1902, 0.5435], ["Ge", 0.809, 0.4629, 0.2473], ["O", 0.7903, 0.8802, 0.591], ["O", 0.5766, 0.8304, 0.4649], ["O", 0.0964, 0.4695, 0.4195], ["O", 0.2806, 0.3158, 0.6164], ["O", 0.2046, 0.2901, 0.375], ["O", 0.7078, 0.5785, 0.3422], ["Ge", 0.8158, 0.1299, 0.6752], ["O", 0.5794, 0.2289, 0.7815], ["Ge", 0.2252, 0.238, 0.5617], ["O", 0.1463, 0.4302, 0.7571], ["Ge", 0.9635, 0.9141, 0.5782], ["O", 0.0213, 0.4395, 0.509], ["O", 0.0579, 0.0873, 0.557], ["Ge", 0.1429, 0.8925, 0.7414], ["O", 0.3549, 0.2884, 0.789], ["Ge", 0.631, 0.5612, 0.3968], ["Ge", 0.3759, 0.4865, 0.6406], ["Ge", 0.2016, 0.8928, 0.6352], ["O", 0.4984, 0.4817, 0.6777], ["Ge", 0.2837, 0.2573, 0.3266], ["O", 0.2599, 0.4414, 0.8423], ["H", 0.2191, 0.5892, 0.2606], ["H", 0.6124, 0.0291, 0.1999], ["H", 0.4852, 0.4481, 0.1999], ["H", 0.9314, 0.4988, 0.1813], ["H", 0.5356, 0.649, 0.86], ["H", 0.3314, 0.2544, 0.9139], ["H", 0.9709, 0.5813, 0.8985], ["H", 0.5434, 0.4278, 0.8896]]}, "definitions": "The barrier for holes is the channel's valence edge less the insulator's, and that for electrons is the insulator's conduction edge less the channel's. By our own rule, the glass's valence edge passes over one filled level for every 20 anions, which in oxides usually puts it 0.2 to 0.7 eV under the highest, and with nitrogen can put it further. Its conduction edge passes over up to as many empty levels that are spread over fewer than ten atoms.", "run_times": ["r²SCAN and HSE06 on the channel in our DFT code, 2 runs (3 to 12 atoms): 22 to 28 s each on 16 vCPUs (AMD EPYC, Intel Xeon).", "melt, quench and vibrations of the glass with PET-MAD, 6 runs (114 atoms): 2,234 to 2,953 s each on 4 vCPUs (AMD EPYC).", "r²SCAN relaxation of the glass in our DFT code, 6 runs (114 atoms): 148 to 634 s each on 16 vCPUs (AMD EPYC, Intel Xeon).", "levels of the glass in our DFT code, once with HSE06 and twice with dielectric-dependent PBE0, 6 runs (114 atoms): 408 to 4,064 s each on 16 vCPUs (AMD EPYC, Intel Xeon).", "melt and quench of the film with PET-MAD, 16 runs (138 atoms): 2,166 to 3,931 s each on 4 vCPUs (AMD EPYC).", "relaxation of the sheet on the film with PET-MAD and D3, 16 runs (174 atoms): 243 to 944 s each on 4 vCPUs (AMD EPYC, Intel Xeon).", "r²SCAN+rVV10 relaxation of the stack in our DFT code, 16 runs (174 atoms): 64 to 378 s each on 16 vCPUs (AMD EPYC, Intel Xeon)."]}